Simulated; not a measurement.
{"film": "amorphous In–Ga–Zn oxide (In:Ga:Zn = 3:2:1)", "defect": "one added H", "method": "Plane-wave PAW DFT in VASP 6.6.1, with the potentials In_d, Ga_d_GW, Zn, O and H, at 450 eV, in a periodic amorphous cell of about 72 metal atoms, made self-consistent at the one k-point (¼, ¼, ¼). Each run begins with a rough one in PBEsol, which in a charged cell gives a BRMIX warning, as it starts from neutral atoms. Every run is a single point at a structure that r²SCAN relaxed in our DFT code, in a cell that a learned potential had quenched. A defect's structure is a minimum from a search about one site. It needn't be the lowest there, nor its charge the stable one. The cell has one defect for about 100 O, and a uniform background cancels any charge. Its O are matched to the perfect film's by the least movement, which also names any vacant site, and a distance from the defect is from the nearest of that site and its H. r²SCAN and LAK are meta-GGAs, and HSE06 is a screened hybrid. A shift is a core electron's binding energy, as XPS sees it, less its element's mean in the perfect cell. An initial-state shift has no hole, and is that of the depth of r²SCAN's 1s level, for the metals too. A shift with the hole comes from the cost in total energy of taking an electron from one atom's O 1s, In 3d, Ga 2p or Zn 2p shell and out of the cell, while the valence electrons relax, without spin, and the atoms and the other core electrons are held. That cost less the 1s level's depth is set against its mean over eight O, or two atoms of that metal, drawn at random from the perfect cell, and the difference is added to the initial-state shift. A defect's cell is aligned with the perfect one on the levels of the half of the atoms that lie furthest from the defect. The atoms described are any hydroxyl's O, the nearest metal to any H on metal and, where electrons are trapped, the nearby metal or pair of metals whose spheres gain most s electrons in r²SCAN. Beside an H, those must also match the metals that hold the electrons in our DFT code. If that leaves no O or no metal, the most changed one is added, which is that within 4 Å whose 1s level the defect moves most, up or down. In, Ga and Zn count as bonded to O within 2.65, 2.35 and 2.5 Å, and to H within 2.45, 2.2 and 2.25, and H to O within 1.3.", "film's_making": "The film is modelled by 8 cubic, periodic and stoichiometric cells of 174 atoms, with no surface and no hydrogen of their own. A learned potential cooled each from a melt, at 10 K/ps from 1,900 to 700 K, at no pressure. r²SCAN relaxed the cells to zero pressure, though a cube keeps a shear stress of about 1 GPa, and aged them: it put a vacancy (neutral, and +2) or a proton at each O, or a hydride beside each metal atom, relaxed, undid that and relaxed again, and kept any form that was over 0.04 eV lower with no O–O or metal–metal bond. A wider search can still find lower ones. A sputtered or ALD film isn't made so, and its structure may differ.", "known_errors": "An initial-state shift can have the wrong sign beside a defect: in our first 450 or so defects, r²SCAN's hole added 0.4 to 1.0 eV at a hydroxyl, and took 0.3 to 1.0 eV from a metal with trapped electrons, 0.2 ± 0.1 from a hydride's metal and 0.1 ± 0.2 from an O beside a vacancy. Beside a charged defect that was alone, with no free carriers, the shifts would be roughly 0.2 eV higher for each positive charge and lower for each negative one, which can be 100% of them, and that isn't added. The few drawn atoms leave the zero of the shifts with a hole unsure by about 0.04 eV, or 8% of a shift of 0.5 eV. In five defects' cells, a cutoff of 600 eV or four k-points moved r²SCAN's shifts by at most 0.01 eV, or 2% of their mean size. Between gases, such shifts were within about 5% of those of PySCF with all electrons, though each metal had only two or three gases. No larger cell was tried, and no second code has repeated a film.", "lab_check": "Against hydroxyls' measured O 1s shifts in eight crystalline hydroxides and oxyhydroxides, r²SCAN's were 14% (0.16 eV) off on average, mostly too small, which passes our bar of 25%. LAK's and HSE06's were 12% off. In amorphous InGaZnO₄, ZnGa₂O₄ and ZnAl₂O₄, seven separations of O 1s from a metal's line, less the same in that metal's own oxide, were 92% (0.23 eV) off in r²SCAN, which misses that bar, though the sources themselves scatter by 0.1 to 0.3 eV. The shifts of metal–metal bonds in GaSe and InSe had the right sign and were 33% too small, but are too few for a test. No shift at a vacancy or a hydride was checked.", "series": "XPS shifts: added H atoms in amorphous In–Ga–Zn oxide (In:Ga:Zn = 3:2:1)", "cell": {"name": "cell 6, site 108", "atoms_with_no_defect": "In36 Ga24 Zn12 O102", "side_Å": 13.09, "film's_density_g/cm³": 6.15}, "charge": "−1", "hydrogen_is": "a hydroxyl", "atoms_within_4_Å_of_the_defect_or_described_below,_by_their_numbers_in_this_cell,_xyz_in_Å": "H 174: 0.00 0.00 0.00; O 72: -0.43 0.84 -0.28; O 148: 0.85 -1.76 -0.23; O 104: -0.51 -0.41 2.21; Ga 41: -1.08 0.66 -2.24; Ga 58: -0.76 -2.27 -1.01; In 1: -1.17 1.68 1.61; O 172: 2.46 0.89 0.27; Ga 44: 2.44 -0.95 0.27; In 35: 1.17 2.37 -0.75; O 108: -0.99 -1.20 -2.52; O 76: 0.72 1.29 -2.57; O 140: -2.25 -2.04 0.03; O 136: 0.45 2.95 1.25; O 98: -2.94 0.57 1.30; Ga 37: 1.05 -0.62 3.07; In 2: -2.32 -1.48 2.13; In 34: -3.36 0.68 -0.81; O 105: 2.55 -1.28 2.19; O 142: 1.64 1.17 3.11; Ga 47: 2.98 1.61 1.94", "about_this_form": ["A wider search in r²SCAN has since found a lower form at this site and charge.", "In r²SCAN this form's highest filled level lies over the conduction edge or within 0.3 eV of it, so in a larger cell the band may take its electrons.", "Its H is bonded as at charge +1, and metals nearby trap the two further electrons. Except in Ga-rich films with no In, such forms nearly always lie over their site's form at +1 in HSE06, even with the Fermi level at the conduction edge."], "atoms": [{"line": "O 1s of atom 72", "is": "a hydroxyl's O", "neighbours_(and_how_many_O_each_metal_has)": "Ga at 2.07 Å (4 O), In at 2.20 Å (6 O), In at 2.26 Å (7 O); H at 0.979 Å", "from_the_defect_Å": 0.98, "in_the_perfect_film": "Ga at 1.82 Å (4 O), In at 2.12 Å (5 O), In at 2.22 Å (6 O)", "moved_from_there_Å": 1.29, "initial-state_shift_in_r²SCAN_eV": 0.65, "of_which_the_change_from_the_perfect_film_eV": 0.81, "shift_with_the_hole_eV": {"r²SCAN": 1.13, "LAK": 1.21, "HSE06": 1.09}}, {"line": "In 3d of atom 34", "is": "a metal with a share of the trapped electrons", "neighbours": "O at 2.15, 2.21 and 2.22 Å; nearest metal Ga at 2.69 Å", "from_the_defect_Å": 3.52, "in_the_perfect_film": "O at 2.07, 2.07, 2.12, 2.15 and 2.28 Å; nearest metal Zn at 3.17 Å", "moved_from_there_Å": 0.51, "s_electrons_gained_in_r²SCAN": 0.2, "initial-state_shift_in_r²SCAN_eV": 0.27, "of_which_the_change_from_the_perfect_film_eV": 0.14, "shift_with_the_hole_eV": {"r²SCAN": -0.33, "LAK": -0.33, "HSE06": -0.41}}], "other_atoms_within_4_Å": {"columns": "the atom (and its neighbours), its distance from the defect in Å, its initial-state shift in r²SCAN, and the change in that from the perfect film, in eV", "rows": ["O 148 (InGa2) 1.97 -0.16 -0.03", "O 104 (In2Ga) 2.31 -0.30 -0.08", "Ga 41 (4 O) 2.57 0.08 0.32", "Ga 58 (4 O) 2.60 -0.09 -0.14", "In 1 (6 O) 2.60 -0.09 0.09", "O 172 (InGa2) 2.63 0.34 0.04", "Ga 44 (4 O) 2.64 0.23 -0.05", "In 35 (7 O, was 6 O) 2.75 0.05 0.02", "O 108 (InGa2) 2.96 -0.03 -0.12", "O 76 (In3Ga, was In2Ga) 2.96 -0.24 -0.10", "O 140 (In2Ga) 3.04 -0.14 -0.22", "O 136 (In3) 3.24 -0.54 -0.17", "O 98 (In4) 3.26 0.07 0.06", "Ga 37 (4 O) 3.30 0.29 0.02", "In 2 (6 O) 3.48 -0.27 -0.02", "O 105 (Ga3) 3.60 0.70 0.02", "O 142 (Ga3) 3.71 0.42 0.07", "Ga 47 (4 O) 3.90 0.20 0.04"]}, "initial-state_shifts_in_r²SCAN_of_the_cell's_101_O_other_than_a_hydroxyl's": {"mean_change_from_the_perfect_film_of_the_10_within_4_Å_eV": -0.05, "greatest_eV": {"here": 0.89, "at_the_same_sites_in_the_perfect_film": 0.77}, "number_over_+0.8_eV": {"here": 1, "at_the_same_sites_in_the_perfect_film": 0}}, "rough_addition_to_the_shifts_beside_the_defect_if_it_were_alone,_with_no_background_or_free_carriers,_as_a_point_charge_in_the_film's_calculated_static_permittivity_eV": -0.18, "mean_seconds_for_one_hole_on_16_vCPUs,_with_the_last_two_starting_from_r²SCAN's_orbitals": {"the start in PBEsol": 373, "r²SCAN": 532, "LAK": 540, "HSE06": 2647}, "run_times": ["r²SCAN ground state, with core levels and field gradients, in VASP, 2 runs (174 to 175 atoms): 559 to 574 s each on 16 vCPUs (AMD EPYC, Intel Xeon).", "single points with a core hole in r²SCAN, then LAK, then HSE06, in VASP, 2 runs (175 atoms): 4,030 to 4,159 s each on 16 vCPUs (AMD EPYC, Intel Xeon).", "LAK ground state, with core levels and field gradients, in VASP (175 atoms): 564 s on 16 vCPUs (Intel Xeon).", "HSE06 ground state, with core levels and field gradients, in VASP (175 atoms): 4,373 s on 16 vCPUs (Intel Xeon)."]}